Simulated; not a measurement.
{"formula": "Hf3TiO8", "space_group": "I-42m", "property": "band gap under pressure", "method": {"name": "r²SCAN, from cells of slightly less and more volume with the shape and atoms relaxed, at 0 K", "program": "dft", "known_error": "In our tests of r²SCAN on nine mostly stiff crystals without moments, the gap's dE/d ln V was on average 1.0 eV from the measured one and its dE/dP 7 meV per GPa, though a soft crystal's error per GPa can be many times that."}, "notes": ["The slopes leave out spin–orbit coupling, which can change them.", "The remaining notes are on the crystal's structure and ground state.", "In a wide-gap oxide of Ti, V, Nb, Ta, Mo or W, the gap in r²SCAN is typically 0 to 15% below the measured edge of absorption, by our tests."], "caution": "Some of these results are doubtful; see the notes after them.", "values": {"gap_slope_with_pressure_meV_per_GPa": 5.2, "gap_slope_with_log_volume_eV": -1.08, "least_direct_gap_slope_with_log_volume_eV": -1.07, "hydrostatic_bulk_modulus_GPa": 208}, "structure": {"cell": {"a": 5.012, "c": 10.408}, "sites": [["Hf", "2a", 0, 0, 0], ["Hf", "4d", 0, 0.5, 0.25], ["Ti", "2b", 0, 0, 0.5], ["O", "8i", 0.208, 0.208, 0.1572], ["O", "8i", 0.2238, 0.2238, 0.4084]], "relaxed_in": "r²SCAN", "starting_structure": "an ordered model of a disordered alloy, made by putting other elements into a structure from the Materials Project or the Crystallography Open Database and relaxing it with the learned potential PET-OMat"}, "ground_state": {"method": "r²SCAN", "program": "dft", "energy_above_hull_meV_per_atom": 35, "band_gap_eV": 3.88, "band_gap_with_spin_orbit_eV": 3.87, "magnetic_order": "none"}, "notes_on_the_results": {"notes": ["With 2% less and more volume (steps of 0.02 in ln V), and the shape and atoms relaxed, the pressure changes by +4.36 and −3.97 GPa, which is a bulk modulus of 208 GPa. Each 1% of volume changes a by 0.26% and c by 0.48%.", "The r²SCAN gap changes by +20 meV when squeezed and by −23 meV when stretched, so dE/d ln V is −1.08 eV and dE/dP is 5.2 meV per GPa.", "The least direct gap changes by +20 meV when squeezed and by −23 meV when stretched, so its dE/d ln V is −1.07 eV and its dE/dP is 5.1 meV per GPa.", "In this method a strain lowers the structure's energy, so it is mechanically unstable, and these results are for it with its symmetry kept."]}, "run_times": {"this_property": ["r²SCAN relaxation in a fixed cell, 5 runs (12 atoms, 288 k-points): from 5 s (1 step) to 16 s (4 steps) on 16 vCPUs (AMD EPYC), summing to 54 s.", "r²SCAN single point with band energies, 3 runs (12 atoms, 75 k-points, bands at 21 k-points): 8 to 10 s each on 4 vCPUs, summing to 27 s.", "Together these used 16 vCPU-minutes."]}}